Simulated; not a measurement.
{"material": "amorphous Ga₀.₅Si₀.₅O₁.₅N₀.₁₇ on Si", "family": "amorphous insulators on silicon, germanium and other cubic channels", "design": {"channel": "Si", "host": "Si", "guest": "Ga", "share": 0.5, "nitrogen": 0.1}, "what": "one periodic stack of amorphous Ga₀.₅Si₀.₅O₁.₅N₀.₁₇ and Si(001), with two interfaces", "formula": "Ga25N9O90Si113", "method": "A stack is periodic, with two abrupt interfaces on Si(001), and has no native oxide, interlayer, hydrogen or fixed charge. The insulator has just enough extra anions to take the electrons of the faces' cut bonds. The insulator was melted and quenched between the faces by the learned potential PET-MAD, with every mass set to 25 u, under restraints that keep the channel whole, its back bonds free of anions, the anions apart and the film unpolarised. Then r²SCAN relaxed it for up to about eight steps at one k-point, with the channel's inner planes held, and lined up the two sides by the potentials at their atoms. The insulator's edges are medians over 6 cells of the glass alone, which PET-MAD quenched and r²SCAN relaxed. They are from PBE0 with 1/ε∞ of exact exchange, in one snapshot of PET-MAD's zero-point and 300 K vibrations. The channel's edges are HSE06's at r²SCAN's lattice, with the valence edge raised as spin–orbit coupling raises r²SCAN's. The code is our DFT code, but for the channel's lattice and spin–orbit shift and the glass's ε∞, which are VASP's.", "check_against_measurements": {"summary": "This method failed its check, against internal photoemission from one group on 12 channels and photoemission from seven groups on silicon. Between channels, a change in the insulator's conduction edge over the channel's valence edge was 0.68 eV off (root mean square), where 0.5 was allowed and predicting no change gives 0.70. A change of insulator was 0.69 eV off for electrons, against 0.64, and 0.87 for holes, against 0.92. Without silica, both were about twice as far off as predicting no change. Against internal photoemission, the conduction edges of insulators other than silica lay 0.5 eV too low on silicon, on average, and 0.5 eV too high on germanium. Barriers for holes were 0.7 eV too high on average, and Al₂O₃'s and HfO₂'s on silicon 0.9 to 2.3 eV too high. Nine of the alloy channels weren't compared, SiGe among them. The channel's gap, which the barrier for electrons subtracts, is unchecked, as are the density, the permittivity and the bonds.", "properties": {}}, "caveats": ["The potential feels no long-range field, and it sets where the ions near the interface end up, and so the interface's dipole. Melting eight pairs again in r²SCAN moved their mean barriers by up to 0.7 eV, and the standard errors leave that out.", "A stack has a gap if r²SCAN gives it over 0.3 eV at its one k-point. The others are averaged in, and the mean is unsound if they are the majority.", "By our own rule, a cell is partly crystallised if its cations' strongest Bragg peak is over half a perfect crystal's. Glassy ones have 0.15 to 0.4 of it, and some lie between.", "The hybrid's gaps of these glasses can miss those of real films by about 2 eV either way. Silica's is 9.9 eV against a measured 8.9 (Afanas'ev and Stesmans, 2000)."], "against_photoemission": "This very pair wasn't compared. In the check's Si₀.₆Hf₀.₄O₂ on Si, the insulator's conduction edge over the channel's valence edge is 0.28 eV above one group's measured value, and the barrier for holes is 1.22 eV above one group's measured value. In the check's SiO₂ on Si, the insulator's conduction edge over the channel's valence edge is 0.11 eV below the median of 3 series of measurements (whose values span 0.2 eV), and the barrier for holes is 1.13 eV above the median of 5 series of measurements (whose values span 0.5 eV). Nitrogen moves the valence edge, and this design may miss by another amount.", "this_stack": {"electron_barrier_ev": 1.436, "hole_barrier_ev": 3.809, "r2scan_gap_at_one_k_point_ev": 1.272}, "mean_of_all_stacks": {"electron_barrier_ev": 0.881, "hole_barrier_ev": 4.36, "percent_with_a_gap": 60.0}, "partly_crystallised": false, "strongest_bragg_peak_of_the_cations": 0.227, "mean_atom_of_the_channel_faces": {"bonds_to_insulator_anions": 2.0, "bonds_to_insulator_cations": 0.0, "bonds_along_the_face": 0.0, "share_with_under_four_bonds": 0.0}, "largest_force_left_ev_angstrom": 0.32, "quench_ps": 13.8, "structure_from_learned_potential": {"lattice_angstrom": [[10.88, 0.0, 0.0], [0.0, 10.88, 0.0], [0.0, 0.0, 32.838]], "sites_fractional": [["Si", 0.9683, 0.9657, 0.4125], ["Si", 0.24, 0.2526, 0.4312], ["Si", 0.0235, 0.5387, 0.4171], ["Si", 0.2258, 0.7449, 0.4103], ["Si", 0.528, 0.0383, 0.4117], ["Si", 0.7357, 0.24, 0.4104], ["Si", 0.4596, 0.4538, 0.42], ["Si", 0.7534, 0.775, 0.4095], ["Si", 0.1269, 0.3747, 0.3792], ["Si", 0.3669, 0.1402, 0.3755], ["Si", 0.1143, 0.8743, 0.3687], ["Si", 0.3725, 0.6184, 0.3775], ["Si", 0.6079, 0.369, 0.3729], ["Si", 0.8738, 0.1217, 0.3727], ["Si", 0.6226, 0.8887, 0.3693], ["Si", 0.8695, 0.6255, 0.374], ["Si", 0.0022, 0.2532, 0.334], ["Si", 0.2515, 0.0031, 0.3327], ["Si", 0.9933, 0.7447, 0.3297], ["Si", 0.2478, 0.4974, 0.3336], ["Si", 0.4935, 0.2453, 0.3299], ["Si", 0.7526, 0.0035, 0.329], ["Si", 0.4963, 0.7474, 0.3334], ["Si", 0.7442, 0.4962, 0.3333], ["Si", 0.125, 0.125, 0.2899], ["Si", 0.375, 0.375, 0.2899], ["Si", 0.125, 0.625, 0.2899], ["Si", 0.375, 0.875, 0.2899], ["Si", 0.625, 0.125, 0.2899], ["Si", 0.875, 0.375, 0.2899], ["Si", 0.625, 0.625, 0.2899], ["Si", 0.875, 0.875, 0.2899], ["Si", 0.0, 0.0, 0.2485], ["Si", 0.25, 0.25, 0.2485], ["Si", 0.0, 0.5, 0.2485], ["Si", 0.25, 0.75, 0.2485], ["Si", 0.5, 0.0, 0.2485], ["Si", 0.75, 0.25, 0.2485], ["Si", 0.5, 0.5, 0.2485], ["Si", 0.75, 0.75, 0.2485], ["Si", 0.125, 0.375, 0.2071], ["Si", 0.375, 0.125, 0.2071], ["Si", 0.125, 0.875, 0.2071], ["Si", 0.375, 0.625, 0.2071], ["Si", 0.625, 0.375, 0.2071], ["Si", 0.875, 0.125, 0.2071], ["Si", 0.625, 0.875, 0.2071], ["Si", 0.875, 0.625, 0.2071], ["Si", 0.0, 0.25, 0.1657], ["Si", 0.25, 0.0, 0.1657], ["Si", 0.0, 0.75, 0.1657], ["Si", 0.25, 0.5, 0.1657], ["Si", 0.5, 0.25, 0.1657], ["Si", 0.75, 0.0, 0.1657], ["Si", 0.5, 0.75, 0.1657], ["Si", 0.75, 0.5, 0.1657], ["Si", 0.125, 0.125, 0.1242], ["Si", 0.375, 0.375, 0.1242], ["Si", 0.125, 0.625, 0.1242], ["Si", 0.375, 0.875, 0.1242], ["Si", 0.625, 0.125, 0.1242], ["Si", 0.875, 0.375, 0.1242], ["Si", 0.625, 0.625, 0.1242], ["Si", 0.875, 0.875, 0.1242], ["Si", 0.0014, 0.0009, 0.0821], ["Si", 0.2519, 0.2431, 0.0792], ["Si", 0.0105, 0.4892, 0.0828], ["Si", 0.2536, 0.7467, 0.0848], ["Si", 0.4995, 0.9996, 0.0809], ["Si", 0.7495, 0.2559, 0.0834], ["Si", 0.5062, 0.4968, 0.0819], ["Si", 0.7524, 0.7485, 0.0823], ["Si", 0.1289, 0.3653, 0.0355], ["Si", 0.3731, 0.1171, 0.0348], ["Si", 0.128, 0.8681, 0.0439], ["Si", 0.3808, 0.6251, 0.0436], ["Si", 0.6324, 0.3765, 0.0377], ["Si", 0.8767, 0.1348, 0.0431], ["Si", 0.6309, 0.8749, 0.0402], ["Si", 0.8903, 0.6235, 0.0451], ["Si", 0.9781, 0.2568, 0.9931], ["Si", 0.2632, 0.9527, 0.9968], ["Si", 0.0312, 0.7236, 0.0015], ["Si", 0.2444, 0.5194, 0.0012], ["Si", 0.5289, 0.2251, 0.9977], ["Si", 0.7405, 0.0257, 0.0032], ["Si", 0.4865, 0.765, 0.0011], ["Si", 0.7904, 0.4919, 0.0015], ["O", 0.2342, 0.1561, 0.7261], ["O", 0.9604, 0.7554, 0.6027], ["O", 0.7145, 0.6479, 0.6329], ["O", 0.3539, 0.8434, 0.8333], ["O", 0.9645, 0.512, 0.4632], ["N", 0.1026, 0.4997, 0.7218], ["O", 0.1686, 0.8075, 0.8904], ["O", 0.8833, 0.3812, 0.9763], ["O", 0.5052, 0.783, 0.759], ["O", 0.7848, 0.2394, 0.5871], ["O", 0.4802, 0.5498, 0.8164], ["Si", 0.0779, 0.233, 0.6191], ["Si", 0.5442, 0.4327, 0.7003], ["O", 0.8931, 0.3586, 0.7291], ["N", 0.8817, 0.3908, 0.5289], ["Si", 0.3325, 0.9615, 0.4664], ["O", 0.9348, 0.4951, 0.6242], ["Ga", 0.4691, 0.1639, 0.8265], ["O", 0.0536, 0.9988, 0.7418], ["Si", 0.8893, 0.5337, 0.5048], ["N", 0.5735, 0.1609, 0.8697], ["O", 0.5594, 0.5706, 0.7239], ["O", 0.6903, 0.9198, 0.8365], ["Si", 0.902, 0.0639, 0.9271], ["O", 0.9289, 0.8359, 0.5249], ["Si", 0.4562, 0.566, 0.8653], ["O", 0.8499, 0.1306, 0.4986], ["Ga", 0.76, 0.2614, 0.7468], ["Si", 0.8368, 0.1131, 0.6061], ["O", 0.8043, 0.9019, 0.7748], ["O", 0.066, 0.2912, 0.802], ["O", 0.5521, 0.5071, 0.4555], ["Ga", 0.9379, 0.885, 0.74], ["Ga", 0.4824, 0.7201, 0.7072], ["O", 0.1658, 0.6946, 0.8187], ["O", 0.2763, 0.8374, 0.4455], ["O", 0.1051, 0.165, 0.8699], ["O", 0.0573, 0.3803, 0.8975], ["O", 0.3164, 0.4873, 0.9611], ["O", 0.2124, 0.1777, 0.6305], ["Si", 0.2657, 0.0393, 0.6343], ["Ga", 0.5124, 0.9558, 0.6499], ["O", 0.6473, 0.2874, 0.521], ["O", 0.3399, 0.2595, 0.8209], ["O", 0.9852, 0.1212, 0.6049], ["O", 0.5104, 0.0388, 0.787], ["O", 0.7792, 0.09, 0.6498], ["Si", 0.0854, 0.8667, 0.9254], ["O", 0.9906, 0.9644, 0.9061], ["Si", 0.0337, 0.6448, 0.7145], ["O", 0.1265, 0.6442, 0.4286], ["Si", 0.0069, 0.7549, 0.5567], ["O", 0.5582, 0.8955, 0.9128], ["O", 0.4746, 0.9692, 0.4519], ["O", 0.8007, 0.0003, 0.5737], ["Ga", 0.9833, 0.3712, 0.8445], ["Ga", 0.0218, 0.4055, 0.7632], ["O", 0.5284, 0.6673, 0.5118], ["N", 0.2623, 0.1001, 0.4575], ["Si", 0.5187, 0.7138, 0.5585], ["Ga", 0.9604, 0.4273, 0.6793], ["O", 0.9199, 0.5844, 0.8997], ["O", 0.0851, 0.0698, 0.526], ["Ga", 0.0055, 0.6714, 0.813], ["O", 0.5188, 0.6022, 0.5908], ["Si", 0.1207, 0.1062, 0.4796], ["Si", 0.1126, 0.2403, 0.9117], ["O", 0.7542, 0.7685, 0.9163], ["O", 0.1513, 0.794, 0.5546], ["Si", 0.7428, 0.3403, 0.5535], ["Si", 0.7777, 0.8137, 0.8157], ["Ga", 0.9337, 0.2817, 0.4809], ["O", 0.7948, 0.0996, 0.8947], ["O", 0.3552, 0.3572, 0.4395], ["O", 0.495, 0.2878, 0.9562], ["O", 0.7173, 0.6861, 0.8014], ["O", 0.6336, 0.1201, 0.9879], ["Ga", 0.3429, 0.2202, 0.6922], ["Ga", 0.8784, 0.6562, 0.6366], ["Si", 0.6032, 0.7555, 0.9174], ["Ga", 0.6933, 0.0406, 0.7853], ["O", 0.8595, 0.8694, 0.4271], ["O", 0.3874, 0.7752, 0.5664], ["Ga", 0.6376, 0.0086, 0.8834], ["Si", 0.1945, 0.0291, 0.7488], ["O", 0.5668, 0.655, 0.8835], ["Si", 0.2544, 0.7503, 0.8535], ["Ga", 0.402, 0.902, 0.7845], ["O", 0.0267, 0.2879, 0.6609], ["Ga", 0.2724, 0.4997, 0.7115], ["O", 0.3964, 0.086, 0.6585], ["O", 0.6371, 0.1362, 0.4363], ["O", 0.2882, 0.9778, 0.5907], ["O", 0.9705, 0.5041, 0.8079], ["O", 0.8302, 0.9963, 0.9646], ["Si", 0.758, 0.0003, 0.689], ["Si", 0.6312, 0.5387, 0.6153], ["Ga", 0.3744, 0.3652, 0.9283], ["O", 0.3173, 0.9362, 0.5142], ["Si", 0.2798, 0.8713, 0.5562], ["O", 0.1017, 0.331, 0.583], ["Si", 0.8651, 0.6828, 0.9316], ["O", 0.7868, 0.5816, 0.9613], ["O", 0.1342, 0.618, 0.9922], ["O", 0.8641, 0.8971, 0.6908], ["N", 0.9856, 0.7663, 0.9531], ["Ga", 0.2521, 0.8148, 0.6896], ["O", 0.6612, 0.7234, 0.4449], ["O", 0.5695, 0.0072, 0.6013], ["N", 0.3896, 0.3825, 0.7], ["O", 0.8047, 0.3152, 0.446], ["O", 0.2236, 0.0418, 0.7969], ["N", 0.7517, 0.1989, 0.7996], ["O", 0.6982, 0.4561, 0.5801], ["O", 0.5819, 0.4543, 0.6525], ["O", 0.0289, 0.006, 0.4557], ["Si", 0.6224, 0.6197, 0.4776], ["Ga", 0.1928, 0.1856, 0.8229], ["Si", 0.6509, 0.9545, 0.5649], ["O", 0.1057, 0.7321, 0.6845], ["O", 0.2886, 0.9102, 0.7388], ["O", 0.1752, 0.946, 0.9563], ["O", 0.3286, 0.6381, 0.8746], ["O", 0.6354, 0.8062, 0.5647], ["N", 0.9973, 0.1855, 0.9457], ["Ga", 0.9307, 0.0013, 0.5241], ["O", 0.552, 0.7057, 0.9614], ["O", 0.9803, 0.6046, 0.5398], ["O", 0.7483, 0.0937, 0.7281], ["O", 0.6278, 0.9298, 0.6872], ["Ga", 0.5695, 0.6411, 0.7833], ["O", 0.3787, 0.8615, 0.9875], ["O", 0.4525, 0.4335, 0.8859], ["Ga", 0.985, 0.442, 0.5747], ["O", 0.6215, 0.0085, 0.5206], ["O", 0.6272, 0.3333, 0.7223], ["Ga", 0.6778, 0.1426, 0.4949], ["O", 0.9061, 0.7812, 0.8372], ["O", 0.1915, 0.9506, 0.663], ["O", 0.421, 0.8173, 0.6654], ["O", 0.9907, 0.7217, 0.7551], ["Ga", 0.7262, 0.228, 0.8548], ["O", 0.3226, 0.6572, 0.7102], ["O", 0.7536, 0.5855, 0.4991], ["O", 0.2449, 0.2554, 0.9309], ["N", 0.0972, 0.2538, 0.4645], ["O", 0.9076, 0.6001, 0.6906], ["Ga", 0.9004, 0.4292, 0.9192], ["O", 0.8334, 0.3517, 0.8728]]}, "structure_after_r2scan": {"lattice_angstrom": [[10.88, 0.0, 0.0], [0.0, 10.88, 0.0], [0.0, 0.0, 32.838]], "sites_fractional": [["Si", 0.9698, 0.9688, 0.4118], ["Si", 0.2788, 0.2438, 0.4205], ["Si", 0.0237, 0.5379, 0.4201], ["Si", 0.224, 0.745, 0.4109], ["Si", 0.5319, 0.0304, 0.412], ["Si", 0.7305, 0.2393, 0.4123], ["Si", 0.4729, 0.4623, 0.4174], ["Si", 0.7601, 0.774, 0.4101], ["Si", 0.1266, 0.3678, 0.3848], ["Si", 0.3832, 0.1296, 0.3712], ["Si", 0.1151, 0.8744, 0.3687], ["Si", 0.3725, 0.6207, 0.3776], ["Si", 0.6151, 0.3718, 0.3719], ["Si", 0.8729, 0.125, 0.374], ["Si", 0.6268, 0.8835, 0.3699], ["Si", 0.8751, 0.6238, 0.3746], ["Si", 0.0039, 0.2539, 0.335], ["Si", 0.2514, 0.001, 0.3316], ["Si", 0.9937, 0.7456, 0.3295], ["Si", 0.2457, 0.4947, 0.3349], ["Si", 0.5003, 0.2499, 0.3284], ["Si", 0.7532, 0.0044, 0.3296], ["Si", 0.4965, 0.7472, 0.3332], ["Si", 0.7487, 0.4987, 0.3327], ["Si", 0.125, 0.125, 0.2899], ["Si", 0.375, 0.375, 0.2899], ["Si", 0.125, 0.625, 0.2899], ["Si", 0.375, 0.875, 0.2899], ["Si", 0.625, 0.125, 0.2899], ["Si", 0.875, 0.375, 0.2899], ["Si", 0.625, 0.625, 0.2899], ["Si", 0.875, 0.875, 0.2899], ["Si", 0.0, 0.0, 0.2485], ["Si", 0.25, 0.25, 0.2485], ["Si", 0.0, 0.5, 0.2485], ["Si", 0.25, 0.75, 0.2485], ["Si", 0.5, 0.0, 0.2485], ["Si", 0.75, 0.25, 0.2485], ["Si", 0.5, 0.5, 0.2485], ["Si", 0.75, 0.75, 0.2485], ["Si", 0.125, 0.375, 0.2071], ["Si", 0.375, 0.125, 0.2071], ["Si", 0.125, 0.875, 0.2071], ["Si", 0.375, 0.625, 0.2071], ["Si", 0.625, 0.375, 0.2071], ["Si", 0.875, 0.125, 0.2071], ["Si", 0.625, 0.875, 0.2071], ["Si", 0.875, 0.625, 0.2071], ["Si", 0.0, 0.25, 0.1657], ["Si", 0.25, 0.0, 0.1657], ["Si", 0.0, 0.75, 0.1657], ["Si", 0.25, 0.5, 0.1657], ["Si", 0.5, 0.25, 0.1657], ["Si", 0.75, 0.0, 0.1657], ["Si", 0.5, 0.75, 0.1657], ["Si", 0.75, 0.5, 0.1657], ["Si", 0.125, 0.125, 0.1242], ["Si", 0.375, 0.375, 0.1242], ["Si", 0.125, 0.625, 0.1242], ["Si", 0.375, 0.875, 0.1242], ["Si", 0.625, 0.125, 0.1242], ["Si", 0.875, 0.375, 0.1242], ["Si", 0.625, 0.625, 0.1242], ["Si", 0.875, 0.875, 0.1242], ["Si", 0.0024, 0.999, 0.0828], ["Si", 0.2526, 0.2426, 0.0798], ["Si", 0.0075, 0.4907, 0.0823], ["Si", 0.2535, 0.746, 0.0848], ["Si", 0.4997, 0.9989, 0.0814], ["Si", 0.7496, 0.2564, 0.0832], ["Si", 0.5064, 0.4961, 0.082], ["Si", 0.7517, 0.7486, 0.0824], ["Si", 0.1274, 0.3638, 0.0364], ["Si", 0.3738, 0.1159, 0.0354], ["Si", 0.1269, 0.867, 0.0438], ["Si", 0.3788, 0.6219, 0.0438], ["Si", 0.6304, 0.3766, 0.0368], ["Si", 0.8768, 0.1307, 0.0443], ["Si", 0.6301, 0.8741, 0.0404], ["Si", 0.8863, 0.6255, 0.0434], ["Si", 0.9751, 0.2547, 0.9953], ["Si", 0.266, 0.9514, 0.9983], ["Si", 0.0327, 0.7214, 0.0014], ["Si", 0.2423, 0.5159, 0.0015], ["Si", 0.5286, 0.2221, 0.998], ["Si", 0.7405, 0.025, 0.0038], ["Si", 0.4852, 0.7623, 0.0026], ["Si", 0.7936, 0.486, 0.0002], ["O", 0.227, 0.1522, 0.7287], ["O", 0.9511, 0.7567, 0.6035], ["O", 0.7037, 0.6437, 0.6335], ["O", 0.3421, 0.8329, 0.8316], ["O", 0.9514, 0.5253, 0.4644], ["N", 0.0849, 0.5015, 0.7232], ["O", 0.1714, 0.8119, 0.8919], ["O", 0.8814, 0.3722, 0.9797], ["O", 0.4979, 0.7811, 0.7596], ["O", 0.7905, 0.2379, 0.5885], ["O", 0.4755, 0.5506, 0.8179], ["Si", 0.065, 0.2301, 0.6241], ["Si", 0.5252, 0.4308, 0.7008], ["O", 0.8726, 0.3687, 0.7312], ["N", 0.87, 0.3938, 0.5314], ["Si", 0.3232, 0.9703, 0.4656], ["O", 0.9263, 0.496, 0.6257], ["Ga", 0.4617, 0.1613, 0.8291], ["O", 0.044, 0.9956, 0.7438], ["Si", 0.8818, 0.5367, 0.5072], ["N", 0.5673, 0.1584, 0.8718], ["O", 0.545, 0.5662, 0.7259], ["O", 0.678, 0.9195, 0.8383], ["Si", 0.9012, 0.0648, 0.9281], ["O", 0.9243, 0.837, 0.5248], ["Si", 0.4534, 0.5664, 0.8668], ["O", 0.8381, 0.1197, 0.499], ["Ga", 0.7434, 0.266, 0.7479], ["Si", 0.832, 0.1071, 0.6079], ["O", 0.7919, 0.9061, 0.7762], ["O", 0.0591, 0.2876, 0.798], ["O", 0.5568, 0.5144, 0.4551], ["Ga", 0.9279, 0.8811, 0.7423], ["Ga", 0.4699, 0.7149, 0.7086], ["O", 0.1454, 0.6831, 0.8247], ["O", 0.2694, 0.8445, 0.445], ["O", 0.0761, 0.1959, 0.8673], ["O", 0.0489, 0.3926, 0.9028], ["O", 0.3104, 0.4802, 0.9609], ["O", 0.2022, 0.1792, 0.6377], ["Si", 0.2565, 0.0379, 0.6353], ["Ga", 0.5036, 0.9533, 0.6519], ["O", 0.6408, 0.2786, 0.5244], ["O", 0.3315, 0.2566, 0.8251], ["O", 0.9814, 0.1128, 0.6099], ["O", 0.5005, 0.0374, 0.7889], ["O", 0.7712, 0.0963, 0.6522], ["Si", 0.089, 0.8725, 0.9266], ["O", 0.9947, 0.9699, 0.9065], ["Si", 0.0178, 0.6487, 0.7171], ["O", 0.1281, 0.6432, 0.4305], ["Si", 0.0, 0.7573, 0.5577], ["O", 0.5562, 0.8946, 0.9159], ["O", 0.4666, 0.9725, 0.4522], ["O", 0.7859, 0.9955, 0.5786], ["Ga", 0.9824, 0.3465, 0.8463], ["Ga", 0.0037, 0.4117, 0.7651], ["O", 0.5211, 0.676, 0.5107], ["N", 0.2582, 0.1145, 0.4547], ["Si", 0.5106, 0.7183, 0.5581], ["Ga", 0.9458, 0.4313, 0.6814], ["O", 0.9238, 0.6048, 0.8908], ["O", 0.086, 0.0819, 0.5236], ["Ga", 0.9837, 0.6565, 0.8281], ["O", 0.5086, 0.6032, 0.5892], ["Si", 0.1161, 0.1322, 0.4775], ["Si", 0.1022, 0.2507, 0.9135], ["O", 0.7513, 0.7675, 0.9195], ["O", 0.144, 0.7993, 0.5556], ["Si", 0.7347, 0.3363, 0.5563], ["Si", 0.7669, 0.8174, 0.8166], ["Ga", 0.9131, 0.278, 0.4845], ["O", 0.7932, 0.0987, 0.8956], ["O", 0.3778, 0.3548, 0.435], ["O", 0.4885, 0.2789, 0.956], ["O", 0.7105, 0.6873, 0.8024], ["O", 0.6355, 0.1196, 0.9874], ["Ga", 0.3208, 0.2193, 0.6904], ["Ga", 0.8675, 0.657, 0.6369], ["Si", 0.6003, 0.7544, 0.9197], ["Ga", 0.6829, 0.0442, 0.7862], ["O", 0.8648, 0.87, 0.4278], ["O", 0.3806, 0.7844, 0.5653], ["Ga", 0.6345, 0.0078, 0.886], ["Si", 0.1845, 0.0261, 0.7509], ["O", 0.5627, 0.6576, 0.8847], ["Si", 0.2458, 0.7436, 0.8547], ["Ga", 0.3952, 0.8993, 0.7848], ["O", 0.0114, 0.2884, 0.665], ["Ga", 0.2547, 0.4984, 0.7134], ["O", 0.3862, 0.0817, 0.6597], ["O", 0.6335, 0.1312, 0.4363], ["O", 0.2747, 0.9872, 0.5901], ["O", 0.9592, 0.4928, 0.8135], ["O", 0.8298, 0.9936, 0.965], ["Si", 0.7494, 0.0051, 0.6908], ["Si", 0.6161, 0.5384, 0.6158], ["Ga", 0.3723, 0.3609, 0.9281], ["O", 0.3048, 0.9462, 0.5134], ["Si", 0.2712, 0.8797, 0.5556], ["O", 0.0908, 0.3266, 0.5877], ["Si", 0.8733, 0.6909, 0.9278], ["O", 0.8107, 0.562, 0.9537], ["O", 0.134, 0.6157, 0.9913], ["O", 0.8547, 0.9018, 0.6932], ["N", 0.9893, 0.7686, 0.9526], ["Ga", 0.2414, 0.8126, 0.6912], ["O", 0.6702, 0.7285, 0.447], ["O", 0.5518, 0.0016, 0.6025], ["N", 0.3706, 0.3811, 0.7008], ["O", 0.7837, 0.3162, 0.4501], ["O", 0.2133, 0.0396, 0.7993], ["N", 0.7356, 0.2047, 0.8013], ["O", 0.6831, 0.4467, 0.5837], ["O", 0.5578, 0.4608, 0.6533], ["O", 0.0295, 0.0096, 0.4561], ["Si", 0.6219, 0.6267, 0.479], ["Ga", 0.1831, 0.1884, 0.8213], ["Si", 0.6426, 0.9528, 0.5676], ["O", 0.0935, 0.7338, 0.6872], ["O", 0.2788, 0.9082, 0.7404], ["O", 0.178, 0.951, 0.9574], ["O", 0.3241, 0.6348, 0.8762], ["O", 0.63, 0.8039, 0.5665], ["N", 0.996, 0.1846, 0.9473], ["Ga", 0.9461, 0.9949, 0.5121], ["O", 0.5533, 0.6996, 0.9634], ["O", 0.9749, 0.606, 0.5417], ["O", 0.7367, 0.0981, 0.7301], ["O", 0.6193, 0.9342, 0.6892], ["Ga", 0.5634, 0.6402, 0.784], ["O", 0.3782, 0.8574, 0.9872], ["O", 0.4556, 0.4338, 0.8874], ["Ga", 0.9757, 0.4372, 0.5768], ["O", 0.6079, 0.0045, 0.5232], ["O", 0.6101, 0.3296, 0.721], ["Ga", 0.6687, 0.1348, 0.4974], ["O", 0.8948, 0.7915, 0.839], ["O", 0.1837, 0.9445, 0.6626], ["O", 0.4123, 0.8143, 0.6675], ["O", 0.9749, 0.7207, 0.7579], ["Ga", 0.7179, 0.2292, 0.8572], ["O", 0.3099, 0.6545, 0.712], ["O", 0.7455, 0.59, 0.5043], ["O", 0.2422, 0.251, 0.9255], ["N", 0.0668, 0.2697, 0.4645], ["O", 0.8941, 0.6053, 0.6913], ["Ga", 0.8923, 0.449, 0.9161], ["O", 0.8291, 0.3505, 0.8746]]}, "definitions": "The barrier for holes is the channel's valence edge less the insulator's, and that for electrons is the insulator's conduction edge less the channel's. By our own rule, the glass's valence edge passes over one filled level for every 20 anions, which in oxides usually puts it 0.2 to 0.7 eV under the highest, and with nitrogen can put it further. Its conduction edge passes over up to as many empty levels that are spread over fewer than ten atoms.", "run_times": ["r²SCAN and HSE06 on the channel's crystal in our DFT code (8 atoms): 26 s on 16 vCPUs (Intel Xeon).", "melt, quench and vibrations of the glass with PET-MAD, 6 runs (123 atoms): 1,172 to 3,433 s each on 4 vCPUs (AMD EPYC, Intel Xeon).", "r²SCAN relaxation of the glass in our DFT code, 6 runs (123 atoms): 211 to 495 s each on 16 vCPUs (AMD EPYC, Intel Xeon).", "levels of the glass in our DFT code, once with HSE06 and twice with dielectric-dependent PBE0, 6 runs (123 atoms): 395 to 811 s each on 16 vCPUs (AMD EPYC, Intel Xeon).", "melt and quench of the insulator on the channel with PET-MAD, 10 runs (237 atoms): 650 to 1,381 s each on 16 vCPUs (AMD EPYC, Intel Xeon).", "r²SCAN relaxation of the stack in our DFT code, 10 runs (237 atoms): 126 to 229 s each on 16 vCPUs (AMD EPYC, Intel Xeon)."]}